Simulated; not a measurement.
{"subject": "a clean grain boundary", "material": "Ag (fcc)", "boundary": "Σ13 (510)[001] symmetric tilt boundary", "method": "Plane-wave PAW DFT in our DFT code, at 0 K, without vibrations or spin–orbit coupling. The cell is a periodic bicrystal of 130 atoms, with two equivalent boundaries about 13 Å apart. r²SCAN relaxed its atoms (to 0.01 eV/Å, from a shaken start in place of the program's test for saddles) and its third vector, with the other two held at r²SCAN's bulk lattice. The boundary's energy is the bicrystal's excess over the perfect crystal, on the same k-points in the plane. The work of separation is the energy to part one boundary into two faces in the same repeat, so it has no plastic work and no larger reconstruction. The faces are as the cut leaves them, and may keep part of the boundary. r²SCAN relaxed the faces on a coarser mesh, and their energy is on the bicrystal's. The values in PBEsol and RPBE are single points on r²SCAN's structures, scaled evenly to each method's own bulk volume. The bicrystal's mesh has 48 k-points, a Gaussian smearing of 0.15 eV is extrapolated to none, and the smooth cutoff's middle is 450 eV in r²SCAN, 450 eV in PBEsol and 450 eV in RPBE. The search for lower electronic states was on for these energies.", "search": "Potentials only proposed the structures. 2,803 trials, many with annealing, varied the grains' slide and the boundary's number of atoms, in repeats of up to 2 coincidence cells. Most ran on the learned potential NEP89, and the learned potential PET-MAD ranked the best. The first two searches, which were independent, ended on the same energy. r²SCAN relaxed 6 candidates, and this is the lowest that ended soundly, or the simplest within 0.003 J/m² plus 0.7% of it. The cut is the weakest that the potential found among 110 flat and wavy ones, with the two weakest compared in r²SCAN.", "lab_check": "This sort missed its lab check, of clean boundaries in metals. The median of three of our higher-energy boundaries stood for a polycrystal. The energies were measured hot, and ours are at 0 K. Works of separation are unchecked.", "our_tests": "These are of samples from all our crystals. Of 62 boundaries searched again, about three times as long and from other seeds, 4 fell by 3 to 5% in energy and no other by over 1%. In 30, grains 1.7 times as thick changed the energy by 1.3% on average (at most 6.5%), and the excess volume by 0.03 Å (10% of its mean). Relaxing 13 again, with no symmetry and the program's own tolerances and test for saddles, left 12 within 0.5%, while one grain of the other transformed. On six, VASP's r²SCAN was within 3% of our DFT code's in the work of separation, and in the energy within 4%, or 0.003 J/m² for a twin of 0.02.", "geometry": {"relation": "The upper grain is the lower one turned by 180° about the boundary's normal.", "disorientation_deg": 22.6, "lower_grain's_directions": {"x": "[001]", "y": "[1-50]"}, "r²SCAN_lattice_constants_A": [4.105, 4.105, 4.105], "in_series": ["symmetric tilt about [001], at 22.6° (the tilt angle, which is 0° on (100))"]}, "boundary_energy_J_m2": {"r²SCAN": 0.545, "PBEsol": 0.65, "RPBE": 0.434}, "work_of_separation_J_m2": {"r²SCAN": 1.6, "PBEsol": 1.73, "RPBE": 0.9}, "agreement": "The methods agree on the sign of the boundary's energy, and span 40% of r²SCAN's value. The methods agree on the sign of the work of separation, and span 52% of r²SCAN's value.", "r²SCAN_plain_faces": {"about": "r²SCAN relaxed the perfect crystal's slab, 14 Å thick or more and in its smallest repeat, at the flat cut on this plane that the potential found weakest. Where the grains' planes differ, it's the mean of their two slabs. The work to those faces is the work of that cleaving less the boundary's energy.", "work_of_cleaving_the_perfect_crystal_J_m2": 2.15, "work_of_separation_to_those_faces_J_m2": 1.6}, "r²SCAN_form": {"about": "A bond joins atoms within 3.5 Å. An atom is disturbed if its nearest shells, of twelve or more atoms, lie, as a root mean square, over a tenth of the shortest bond from their places in either grain. A hole's radius is the distance from its middle to the nearest nucleus. Counts are for one boundary.", "excess_volume_A3_per_A2": 0.3, "repeat_in_coincidence_cells": 2, "repeat's_area_A2": 85.9, "the_boundary's_plane_is": "no mirror or glide plane", "disturbed_atoms_per_nm2": 27.9, "net_bonds_missing_per_nm2": 12.8, "bonds_cut_in_separation_per_nm2": 39.6, "shortest_distances_A": {"bicrystal": {"Ag–Ag": 2.68}, "bulk": {"Ag–Ag": 2.9}}, "roomiest_hole's_radius_A": {"bicrystal": 2.3, "bulk": 2.05}}, "r²SCAN_sites": {"about": "The 12 most disturbed of the boundary's unlike sites, and then the bulk's.", "columns": ["element", "height_over_the_boundary_A", "in_each_repeat", "bonds", "shortest_bond_A", "mean_bond_A", "voronoi_volume_A3", "bader_charge_e"], "rows": [["Ag", 0.44, 2, 10, 2.71, 2.9, 18.8, -0.01], ["Ag", -0.38, 1, 10, 2.68, 2.82, 17.4, -0.03], ["Ag", -1.34, 1, 11, 2.86, 3.01, 20.2, 0.02], ["Ag", -1.5, 1, 10, 2.68, 2.96, 20.2, 0.01], ["Ag", -0.72, 2, 11, 2.76, 2.84, 16.7, -0.01], ["Ag", -2.23, 2, 11, 2.73, 2.86, 17.3, -0.02], ["Ag", 1.96, 2, 10, 2.71, 2.92, 19.4, 0.0], ["Ag", 1.08, 1, 11, 2.76, 2.85, 17.0, -0.01], ["Ag", 1.17, 1, 10, 2.7, 2.8, 16.7, -0.02], ["Ag", 2.72, 1, 11, 2.71, 2.85, 17.0, -0.02], ["Ag", -0.82, 2, 12, 2.81, 3.01, 19.4, 0.01], ["Ag", 2.39, 1, 12, 2.8, 2.98, 18.8, 0.0], ["Ag", "bulk", null, 12, 2.9, 2.9, 17.3, 0.0]]}, "r²SCAN_other_forms": [{"repeat_in_coincidence_cells": 1, "boundary_energy_J_m2": 0.554, "excess_volume_A3_per_A2": 0.3}, {"repeat_in_coincidence_cells": 2, "boundary_energy_J_m2": 0.557, "excess_volume_A3_per_A2": 0.35}], "r²SCAN_structure": {"about": "The relaxed bicrystal, in Cartesian Å. One boundary lies at z = 13.38, and the other at about 0.", "cell": [[8.21, 0.0, 0.0], [0.0, 10.466, 0.0], [0.0, 0.0, 26.756]], "atoms": ["Ag 0.42 6.48 0.42", "Ag 5.72 6.48 0.44", "Ag 7.18 4.10 1.08", "Ag 3.08 3.94 1.17", "Ag 5.15 1.96 1.26", "Ag 1.01 1.96 1.26", "Ag 3.08 10.44 1.32", "Ag 7.19 10.41 1.35", "Ag 1.05 8.62 1.96", "Ag 5.11 8.63 1.96", "Ag 3.08 6.57 2.39", "Ag 7.18 6.57 2.72", "Ag 1.02 4.51 2.93", "Ag 5.14 4.51 2.93", "Ag 7.19 2.40 3.30", "Ag 3.08 2.35 3.36", "Ag 1.02 0.44 3.63", "Ag 5.14 0.45 3.63", "Ag 3.08 8.98 3.98", "Ag 7.19 9.00 4.02", "Ag 1.09 6.96 4.47", "Ag 5.07 6.96 4.48", "Ag 3.08 4.88 4.88", "Ag 7.18 4.85 4.95", "Ag 5.13 2.85 5.32", "Ag 1.03 2.85 5.32", "Ag 7.19 0.87 5.71", "Ag 3.08 0.84 5.73", "Ag 5.13 9.35 6.07", "Ag 1.03 9.35 6.07", "Ag 7.19 7.34 6.43", "Ag 3.08 7.36 6.48", "Ag 1.04 5.31 6.88", "Ag 5.12 5.31 6.89", "Ag 3.08 3.26 7.33", "Ag 7.18 3.25 7.35", "Ag 5.13 1.25 7.75", "Ag 1.03 1.24 7.76", "Ag 7.20 9.75 8.11", "Ag 3.07 9.75 8.12", "Ag 5.14 7.77 8.46", "Ag 1.02 7.78 8.49", "Ag 7.20 5.74 8.83", "Ag 3.07 5.74 8.85", "Ag 1.03 3.64 9.28", "Ag 5.13 3.63 9.29", "Ag 3.07 1.60 9.84", "Ag 7.20 1.59 9.84", "Ag 5.13 10.13 10.18", "Ag 1.03 10.20 10.29", "Ag 7.20 8.23 10.50", "Ag 3.06 8.22 10.50", "Ag 5.14 6.15 10.75", "Ag 1.02 6.10 10.84", "Ag 7.21 4.04 11.14", "Ag 3.06 4.04 11.15", "Ag 5.13 1.87 11.88", "Ag 1.03 2.15 12.04", "Ag 5.13 8.60 12.54", "Ag 3.02 0.15 12.55", "Ag 7.25 0.15 12.55", "Ag 1.03 8.52 12.57", "Ag 3.12 6.47 12.66", "Ag 7.14 6.47 12.66", "Ag 5.14 4.31 13.00", "Ag 7.79 3.98 13.80", "Ag 2.49 3.99 13.82", "Ag 1.03 6.36 14.45", "Ag 5.13 6.52 14.55", "Ag 3.06 8.51 14.64", "Ag 7.20 8.51 14.64", "Ag 5.13 0.03 14.70", "Ag 1.02 0.05 14.73", "Ag 7.16 1.84 15.33", "Ag 3.10 1.84 15.34", "Ag 5.13 3.89 15.77", "Ag 1.03 3.89 16.10", "Ag 7.19 5.96 16.31", "Ag 3.07 5.96 16.31", "Ag 1.02 8.06 16.68", "Ag 5.13 8.11 16.73", "Ag 7.19 10.02 17.01", "Ag 3.07 10.02 17.01", "Ag 5.13 1.49 17.36", "Ag 1.02 1.46 17.40", "Ag 7.12 3.51 17.85", "Ag 3.14 3.51 17.86", "Ag 5.13 5.58 18.26", "Ag 1.03 5.61 18.33", "Ag 3.08 7.62 18.70", "Ag 7.18 7.62 18.70", "Ag 1.02 9.60 19.09", "Ag 5.13 9.62 19.10", "Ag 3.08 1.11 19.44", "Ag 7.18 1.12 19.45", "Ag 1.02 3.12 19.81", "Ag 5.13 3.11 19.86", "Ag 7.17 5.16 20.25", "Ag 3.09 5.16 20.27", "Ag 5.13 7.21 20.71", "Ag 1.03 7.21 20.72", "Ag 3.08 9.22 21.13", "Ag 7.18 9.22 21.14", "Ag 1.01 0.72 21.49", "Ag 5.14 0.72 21.50", "Ag 3.07 2.69 21.84", "Ag 7.19 2.69 21.87", "Ag 1.01 4.72 22.21", "Ag 5.14 4.72 22.23", "Ag 7.18 6.83 22.66", "Ag 3.08 6.83 22.67", "Ag 5.14 8.87 23.22", "Ag 1.01 8.87 23.22", "Ag 3.08 0.34 23.56", "Ag 7.18 0.26 23.67", "Ag 1.01 2.24 23.88", "Ag 5.15 2.24 23.88", "Ag 3.07 4.32 24.13", "Ag 7.19 4.36 24.22", "Ag 1.00 6.42 24.52", "Ag 5.15 6.43 24.53", "Ag 3.08 8.59 25.26", "Ag 7.18 8.32 25.42", "Ag 3.08 1.86 25.92", "Ag 5.19 10.32 25.93", "Ag 0.96 10.31 25.93", "Ag 7.18 1.95 25.95", "Ag 5.09 4.00 26.03", "Ag 1.07 4.00 26.04", "Ag 3.07 6.16 26.38"]}, "run_times": ["search for the boundary's low forms, on the learned potential NEP89 (in LAMMPS) and the learned potential PET-MAD, 2 runs: 796 to 817 s each on 16 vCPUs (AMD EPYC).", "r²SCAN relaxation of the bulk, in our DFT code (1 atoms): 17 s on 16 vCPUs (AMD EPYC).", "r²SCAN relaxation of one form of the boundary, with single points of it and of the perfect crystal, in our DFT code (130 atoms): 364 s on 32 vCPUs (Intel Xeon).", "r²SCAN relaxation of one form of the boundary, with single points of it and of the perfect crystal, in our DFT code, 5 runs (62 to 128 atoms): 279 to 1,759 s each on 16 vCPUs (Intel Xeon, Intel Xeon 6975P-C).", "r²SCAN single points of the bicrystal and the perfect crystal, in our DFT code (130 atoms): 2,702 s on 32 vCPUs (AMD EPYC 9755).", "search for the weakest cut, on the learned potential PET-MAD (130 atoms): 132 s on 16 vCPUs (AMD EPYC).", "r²SCAN relaxation and single point of the cleaved cell, in our DFT code, 2 runs (130 atoms): 1,122 to 1,862 s each on 32 vCPUs (AMD EPYC 9755, Intel Xeon).", "PBEsol relaxation of the bulk, in our DFT code (1 atoms): 20 s on 16 vCPUs (AMD EPYC).", "PBEsol single points of the bicrystal and the perfect crystal, in our DFT code (130 atoms): 63 s on one H100.", "PBEsol single point of the cleaved cell, in our DFT code (130 atoms): 46 s on one H100.", "RPBE relaxation of the bulk, in our DFT code (1 atoms): 13 s on 16 vCPUs (AMD EPYC).", "RPBE single points of the bicrystal and the perfect crystal, in our DFT code (130 atoms): 58 s on one H100.", "RPBE single point of the cleaved cell, in our DFT code (130 atoms): 36 s on one H100.", "r²SCAN single points of the bicrystal and the perfect crystal, in our DFT code, 2 runs (68 to 128 atoms): 42 to 77 s each on one H100.", "search for the perfect crystal's weakest flat cut, on the learned potential PET-MAD (35 atoms): 19 s on 8 vCPUs (AMD EPYC).", "r²SCAN relaxation and single point of the cleaved cell, in our DFT code (35 atoms): 18 s on one H100."]}